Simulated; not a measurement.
{"formula": "C16H14N4O6", "space_group": "P2_1/c", "property": "point defect", "of": {"defect": "C vacancy", "site": ["C", "4e", 0.3065, 0.6453, 0.1997]}, "method": {"name": "HSE06 supercell at one k-point, with the atoms held where r²SCAN+rVV10 left them after a search in PBEsol, and corrected for its size", "program": "VASP 6.6.1, with our DFT code for the band gap and the permittivities, and pydefect 0.10.1 for the correction"}, "notes": ["Charges from +2 to −2 were calculated, in a supercell of 160 atoms whose images lie 10.7 Å apart. There, at one mean-value k-point, away from Γ, VASP relaxed ten defect structures with PBEsol, and then, with r²SCAN+rVV10, the best at each charge that the defect held. A relaxation stops, often at its first step in the second functional, once it is predicted to gain under 4 meV more in the first or 8 meV in the second, and that gain is counted. One that runs out of steps may have up to 50 meV left. The size correction (after Kumagai and Oba) uses a static permittivity of 4.0 to 6.3 by axis. Of three sites it is on the one that is lowest at a charge of 0, by 0.38 and 0.60 eV in PBEsol. Its other charges were started only there, and on another site its levels may differ. Of the eight sites that C has, only three were calculated.", "Only the nearest neighbours are listed, so longer bonds may be left out."], "caution": "Some of these results are doubtful; see the notes after them.", "structure": {"cell": {"a": 13.279, "b": 5.354, "c": 10.895, "beta": 110.24}, "sites": [["C", "4e", 0.0016, 0.114, 0.0776], ["C", "4e", 0.0761, 0.064, 0.0072], ["C", "4e", 0.2057, 0.6133, 0.2076], ["C", "4e", 0.2301, 0.5391, 0.8464], ["C", "4e", 0.3065, 0.6453, 0.1997], ["C", "4e", 0.3325, -0.0003, 0.3435], ["C", "4e", 0.3706, 0.6615, 0.7691], ["C", "4e", 0.4042, 0.2065, 0.4159], ["H", "4e", 0.0932, 0.7458, 0.291], ["H", "4e", 0.1516, 0.0361, 0.6594], ["H", "4e", 0.192, 0.0773, 0.3993], ["H", "4e", 0.2936, 0.1447, 0.9926], ["H", "4e", 0.3353, 0.5176, 0.1422], ["H", "4e", 0.4184, -0.0058, 0.0321], ["H", "4e", 0.4506, 0.634, 0.7665], ["O", "4e", 0.0064, 0.2535, 0.172], ["O", "4e", 0.1674, 0.1425, 0.0192], ["O", "4e", 0.4932, 0.2303, 0.4037], ["N", "4e", 0.171, 0.7299, 0.7801], ["N", "4e", 0.3699, 0.1432, 0.9908]], "relaxed_in": "r²SCAN+rVV10", "starting_structure": "a measured one from the Crystallography Open Database"}, "values": {"host_band_gap_eV": 2.63, "stable_charges": null, "transition_levels": [{"charges": "0/-2", "above_valence_band_eV": null, "below_conduction_band_eV": null}]}, "ground_state": {"method": "r²SCAN+rVV10", "program": "our DFT code", "energy_above_hull_meV_per_atom": 229, "magnetic_order": "none"}, "notes_on_the_results": {"notes": ["VASP then ran HSE06 on three of the defect's structures and on the perfect cell, with the atoms held. Those are the states that were stable in r²SCAN or might become so, and the hybrid hasn't tested any other charge. The valence-band top is the perfect cell's highest level, moved by r²SCAN's step from its k-point to the true top, and the gap of 2.6 eV is HSE06's by our DFT code.", "The study in r²SCAN has these doubts. At a charge of −2, but for the move of the conduction-band bottom to HSE06's, electrons are bound hardly more deeply than in the perfect crystal, if at all, and may lie on the host. So that charge isn't counted. A separate search, for the crystal's doping limits, found this defect lower, with a formation energy at the valence-band top of 0.10 eV at a charge of +2 and −0.38 eV at +1, though perhaps on another site. So a stable charge or a level may be missing or wrong here. Whether a charge more negative than 0 is stable isn't known, since that turns on an energy that this method can't give. The hybrid ran only on its structures, so a level beside a charge of −2 isn't settled here either.", "As the Fermi level rises through the gap, the defect's charge seems to go from 0 to −2. (0/−2) isn't settled, and came out 2.18 eV above the valence-band top and 0.45 eV below the conduction-band bottom. It takes more than one electron at once (negative U), and there the charge −1 lies 0.51 eV higher. No positive state was found to be stable in the gap.", "Counting from the valence-band top, the study from r²SCAN+rVV10's energies, in the same gap, has (0/−2) at 2.09 eV. Not all of that study's levels are settled.", "At a charge of 0, one H atom nearby moves 2.0 Å, into the empty site, and then has 1 C at 1.10 Å, while one other H atom moves 1.2 Å towards the site, and 3 atoms have between them formed 1 C–H bond of 1.10 Å and 1 C–C bond of 1.48 Å. At a charge of −2, one H atom nearby moves 1.9 Å away from the site, and then has 1 C at 1.11 Å, while one other H atom moves 1.1 Å towards the site, and 4 atoms have between them formed 1 C–H bond of 1.11 Å and 1 C–C bond of 1.38 Å.", "HSE06 often makes so wide a gap too narrow, by a few tenths of an eV or, in the widest, by over 2 eV, so levels may lie further from one edge or both than is given, and one just inside the true gap may be missed.", "The remaining notes are on the crystal's structure and ground state.", "Its volume ends 5% smaller than in the measured structure from which it began. The calculation leaves out thermal and zero-point expansion.", "In our tests on crystals of molecules, so narrow a gap in r²SCAN+rVV10 was typically 25 to 40% narrower than HSE06's, which may itself be too narrow."], "on_the_method": {"known_error": "This sort of defect wasn't checked systematically, but donors' levels deeper than 0.1 eV were 0.3 eV from measured ones on average, and anion vacancies' 0.5 eV."}}, "run_times": {"this_property": ["Our DFT code, r²SCAN single point, 2 runs (80 atoms): 7 s (18 k-points) and 14 s (60 k-points) on 16 vCPUs (AMD EPYC).", "Our DFT code, r²SCAN single point with band energies, 4 runs (80 atoms): from 8 s (18 k-points, bands at 8 k-points) to 24 s (18 k-points, bands at 46 k-points) on 16 vCPUs (AMD EPYC), summing to 59 s.", "Our DFT code, HSE06 single point with band energies (80 atoms, 18 k-points, bands at 3 k-points): 4.7 min on 32 vCPUs (Intel Xeon).", "Our DFT code, r²SCAN DFPT Γ-point phonons, permittivity and Born charges with their ground state (80 atoms, 30 k-points, further k-points of its own for the field's response): 3.8 min on 16 vCPUs (AMD EPYC).", "pydefect, finite-size charge corrections, 11 runs: 2 to 4 s each on 4 vCPUs (AMD EPYC), summing to 32 s.", "Its runs, timed or not, include those on the perfect crystal, and the semilocal search for the defect's structures."]}}